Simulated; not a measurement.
{"formula": "K2Co(SeO4)2·2H2O", "space_group": "P-1", "property": "orbital make-up of the electronic states", "method": {"name": "r²SCAN+U (U = 2.3 eV on Co), with Löwdin's projections of the states", "program": "our DFT code", "known_error": "In our tests on eleven compounds of Cr to Ni, VASP's U, which acts on other orbitals than our DFT code's, gave the d states 1 to 9 points more of the valence edge, in one made the lowest empty state another band's, and moved the d states' centre up by up to 0.4 eV and the anion's p down by up to 0.6 in the five where those were compared, while another choice of orbitals often changes a share by 10 to 60% of itself."}, "notes": ["Our DFT code projects the states on free atoms' orbitals, made orthogonal by Löwdin's method, and our own script averages over energy, so counts and shares are approximate.", "A shell's centre is the mean energy of the middle 80% of its filled states, over all its element's atoms, and its marks are the means around their 10% and 90% points. Its count includes its share of the bonds, so a formally empty shell has one too.", "What a shell has below the lowest energy that is counted, as in the 2s bands of N, O and F, is left out, so its count can be short.", "Energies are from the valence-band top, and states are counted down to −12 eV, or −17 for K 3p. A shell may have gaps between its marks, so its centre is a mean and needn't be a level. Weight in a distant band can pull a mark far out, and the centre too.", "The U lowers the filled states of the shell that it acts on and raises the empty ones, so these figures depend on its size.", "The shares of the highest filled and the lowest empty state are means over any states that are degenerate with them. Those within 0.3 eV can differ, since a flatter band nearby can outweigh that state.", "The rest of the states lies in shells that aren't named, such as most elements' outer s, or in no orbital, as between the atoms. At the lowest empty state it is so large that the named shells are a poor description. Most metals' empty p shells aren't projected on, so their neighbours' counts and shares take in part of that weight.", "These states are calculated without spin–orbit coupling, which would split Se 4p.", "The remaining notes are on the crystal's structure and ground state.", "In our tests on oxides, the gap in r²SCAN with a U missed measured ones by 0.5 eV on average, and was about as often too wide as too narrow.", "r²SCAN+U can choose the wrong magnetic order, or give one to a crystal that really has none."], "caution": "The crystal's structure or ground state is in some doubt; see the notes after the results.", "values": {"filled_shells": {"K 3p": {"electrons_per_atom": 6.0, "centre_eV": -11.31, "lower_mark_eV": -11.4, "upper_mark_eV": -11.2}, "Co 3d": {"electrons_per_atom": 7.2, "centre_eV": -2.07, "lower_mark_eV": -4.9, "upper_mark_eV": -0.1}, "H 1s": {"electrons_per_atom": 0.4, "centre_eV": -7.45, "lower_mark_eV": -8.3, "upper_mark_eV": -4.8}, "Se 4p": {"electrons_per_atom": 1.4, "centre_eV": -5.83, "lower_mark_eV": -6.5, "upper_mark_eV": -3.8}, "O 2p": {"electrons_per_atom": 5.0, "centre_eV": -3.08, "lower_mark_eV": -6.9, "upper_mark_eV": -1.0}}, "shares_within_0.3_eV_of_the_valence_band_top_percent": {"Co 3d": 78, "O 2p": 21, "the rest": 1}, "shares_within_0.3_eV_of_the_conduction_band_bottom_percent": {"Co 3d": 88, "O 2p": 5, "the rest": 6}, "shares_of_the_highest_filled_state_percent": {"Co 3d": 70, "O 2p": 29, "the rest": 1}, "shares_of_the_lowest_empty_state_percent": {"O 2p": 24, "H 1s": 3, "Co 3d": 2, "the rest": 71}}, "structure": {"cell": {"a": 5.56, "b": 6.56, "c": 7.462, "alpha": 111.35, "beta": 96.77, "gamma": 105.18}, "sites": [["K", "2i", 0.2732, 0.6796, 0.2637], ["Co", "1a", 0, 0, 0], ["H", "2i", 0.1388, 0.9853, 0.6896], ["H", "2i", 0.1484, 0.1508, 0.3884], ["Se", "2i", 0.3673, 0.6957, 0.7748], ["O", "2i", 0.0288, 0.0047, 0.2871], ["O", "2i", 0.1547, 0.7291, 0.9136], ["O", "2i", 0.2661, 0.4263, 0.6128], ["O", "2i", 0.3574, 0.2574, 0.0784], ["O", "2i", 0.4013, 0.8781, 0.6683]], "relaxed_in": "r²SCAN+U (U = 2.3 eV on Co)", "starting_structure": "a measured one from the Crystallography Open Database"}, "ground_state": {"method": "r²SCAN+U", "program": "our DFT code", "energy_above_hull_meV_per_atom": 0, "magnetic_order": "antiferromagnetic"}, "notes_on_the_results": {"notes": ["The highest energy at which K 3p holds most of the states is −11.24 eV, and the next band begins 0.95 eV above that.", "The remaining notes are on the crystal's structure and ground state.", "The electrons with a U may settle in several states, and this is the lowest that a search found in this cell."]}, "run_times": {"this_property": ["Our DFT code, r²SCAN+U single point with density of states (38 atoms, 48 k-points, 448-point k-mesh for the density of states, spin-polarised): 2.7 min on 16 vCPUs (AMD EPYC)."]}}